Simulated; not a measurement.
{"formula": "MnCu3", "space_group": "I4/mmm", "property": "magnetic moments under pressure", "method": {"name": "r²SCAN, from cells of slightly less and more volume with the shape and atoms relaxed, at 0 K", "program": "dft", "known_error": "In our tests of r²SCAN on three strongly magnetic metals, the net moment's fall with pressure was within 12% of the measured one in two of them, but three times too small in YFe₂, and in 29 crystals whose d ln m/d ln V was 1 or more, another meta-GGA found no magnetic order in half, and typically differed by a factor of two in the rest."}, "notes": ["The remaining notes are on the crystal's structure and ground state.", "r²SCAN can give a metal moments that are too large, or that the real one lacks, and can choose the wrong order."], "values": {"log_moment_slope_with_log_volume": 0.28, "hydrostatic_bulk_modulus_GPa": 141}, "structure": {"cell": {"a": 3.641, "c": 7.394}, "sites": [["Mn", "2a", 0, 0, 0], ["Cu", "2b", 0, 0, 0.5], ["Cu", "4d", 0, 0.5, 0.25]], "relaxed_in": "r²SCAN", "starting_structure": "a calculated one from the Alexandria database"}, "ground_state": {"method": "r²SCAN", "program": "dft", "energy_above_hull_meV_per_atom": 12, "magnetic_order": "ferromagnetic"}, "notes_on_the_results": {"notes": ["With 2% less and more volume (steps of 0.02 in ln V), and the shape and atoms relaxed, in the same magnetic order, the pressure changes by +2.95 and −2.68 GPa, which is a bulk modulus of 141 GPa. Each 1% of volume changes a by 0.32% and c by 0.37%.", "The integral of the spin density's size, which is 1.16 μB per atom, changes by −0.58% when squeezed and by +0.56% when stretched, so d ln m/d ln V is 0.28. The net moment changes by −0.018 and +0.017 μB per formula unit."]}, "run_times": {"this_property": ["r²SCAN relaxation in a fixed cell, 7 runs (4 atoms, 4,500 k-points, spin-polarised, 1 step): 11 to 19 s each on 16 vCPUs (AMD EPYC), summing to 93 s."]}}